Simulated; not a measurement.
{"formula": "PbSO4", "space_group": "Pnma", "property": "relaxed structure and ground state", "method": {"name": "r²SCAN+D3", "program": "dft", "in_general": "The crystal is relaxed with density functional theory in a plane-wave PAW code, using r²SCAN+D3, with spin. That is r²SCAN, a meta-GGA functional, with the D3(BJ) correction for dispersion forces. DFT starts from a learned potential's guess (PET-MAD or PET-OMat) where that lies near the starting structure, and from the starting structure too where the guess goes far. A few collinear magnetic orders are tried wherever a moment survives, and the relaxation keeps the starting symmetry unless such an order lowers it. All this is at 0 K, for perfectly ordered crystals, without zero-point energy, spin–orbit coupling or a Hubbard U. D3 adds an attraction between pairs of atoms, whose strength goes by their elements and their numbers of neighbours. It is used with Becke–Johnson damping and without its three-body term. D4 has one, but its pair terms differ too, since they depend on charges and have other fitted numbers. In the binding between layers, chains or molecules, that difference outweighed the triples in about half of 38 crystals that we compared. For some elements the pairs' strength can change abruptly with the number of neighbours, which put steps of up to 75 meV per atom in the energies of their measured crystals as we scaled the cells. Such steps turned up with Cr, Mn, Fe, Co, Ni, Ge, Mo, Tc, Ru, Pd, In, Sn, W, Re, Tl and Pb, though seldom with some of them.", "caveats": ["Spin–orbit coupling, which is left out, may narrow this gap. In our tests on 186 insulators with lead, pooled over methods from PBE and r²SCAN to hybrids and G₀W₀, it took 0.3 eV off the gap in the median, and up to 1.4."]}, "notes": ["The dispersion term of r²SCAN+D3 can change abruptly with an atom's number of neighbours. As we scaled measured crystals' cells, this put steps of up to 6 meV per atom in the energies of some with Pb. We didn't check this crystal or its elements' references for such a step. One could make its cell and energy wrong."], "values": {"volume_Å3_per_atom": 13.13, "density_g_per_cm3": 6.39, "formation_energy_eV_per_atom": -1.623, "band_gap_eV": 4.74, "least_direct_gap_eV": 4.99, "magnetic_order": "none"}, "structure": {"cell": {"a": 8.43, "b": 5.382, "c": 6.948}, "sites": [["Pb", "4c", 0.1864, 0.25, 0.1674], ["S", "4c", 0.0655, 0.25, 0.6838], ["O", "4c", 0.1976, 0.25, 0.5434], ["O", "4c", 0.4095, 0.25, 0.9087], ["O", "8d", 0.0812, 0.0254, 0.8088]], "relaxed_in": "r²SCAN+D3", "starting_structure": "a measured one from the Crystallography Open Database", "before_relaxation": {"space_group": "Pnma", "cell": {"a": 8.48, "b": 5.398, "c": 6.958}, "sites": [["Pb", "4c", 0.1878, 0.25, 0.1672], ["S", "4c", 0.0638, 0.25, 0.6837], ["O", "4c", 0.1928, 0.25, 0.5474], ["O", "4c", 0.4079, 0.25, 0.9047], ["O", "8d", 0.0809, 0.0253, 0.809]]}}, "measured": ["Measured at an unlisted temperature: a = 8.480 Å, b = 5.398 Å and c = 6.958 Å (Antao, American Mineralogist, 2012; COD 9015524). The relaxed volume is 1.0% smaller. In the measured cell, the relaxed fractional coordinates put every atom within 0.05 Å of its measured place."], "notes_on_the_results": {"notes": ["Relaxed PbSO₄: space group Pnma, 24 atoms in the primitive cell, 13.13 Å³ per atom, 6.39 g/cm³", "Neighbours: Pb has 10 O at 2.60 to 2.99 Å [2 more O at 3.27 Å]. S has 4 O (1 at 1.46, 1 at 1.48 and 2 at 1.49 Å). O1 has 1 S at 1.48 Å and 3 Pb (1 at 2.61 and 2 at 2.99 Å). O2 has 1 S at 1.46 Å and 1 Pb at 2.60 Å (S–O–Pb 162°). O3 has 1 S at 1.49 Å and 3 Pb (1 at 2.65, 1 at 2.70 and 1 at 2.91 Å).", "Formation energy: −1.623 eV per atom, from fcc Pb (space group Fm-3m), orthorhombic S₈ (space group Fddd) and O₂ molecules.", "Magnetism: no moments survive from a start with parallel spins.", "Band gap (r²SCAN+D3): 4.74 eV, indirect, from a point near k = (0, 0.22, 0) to the zone-boundary point k = (0, 0.5, 0.5). The least direct gap is 4.99 eV, at the zone-boundary point k = (0, 0.5, 0.5). Spin–orbit coupling, which is left out, may narrow this gap. In our tests on 186 insulators with lead, pooled over methods from PBE and r²SCAN to hybrids and G₀W₀, it took 0.3 eV off the gap in the median, and up to 1.4. Here k is in the reciprocal axes of the conventional cell."]}, "run_times": {"this_calculation": ["r²SCAN+D3 single point (24 atoms, 36 k-points, spin-polarised): 60 s on 4 vCPUs (Intel Xeon).", "r²SCAN+D3 relaxation, 2 runs (24 atoms): 21 s (120 k-points, 2 steps) and 33 s (36 k-points, 14 steps) on 16 vCPUs.", "r²SCAN+D3 single point with band energies, 2 runs (24 atoms, 36 k-points): 5 s (bands at 24 k-points) and 7 s (bands at 57 k-points) on 16 vCPUs (AMD EPYC).", "s-dftd3, D3 dispersion energies at several volumes (24 atoms): 1 s on 4 vCPUs (AMD EPYC).", "Together these used 22 vCPU-minutes."]}}